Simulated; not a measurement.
{"title": "Selective deposition: binding and first reactions of IMe [1,3-dimethylimidazol-2-ylidene] on bare Ru(0001)", "notation": "A star marks what is bound to the surface.", "series": [{"series": "Selective deposition: IMe [1,3-dimethylimidazol-2-ylidene] on each surface", "what_changes": "the surface"}, {"series": "Selective deposition: each inhibitor on bare Ru(0001)", "what_changes": "the inhibitor"}], "method": {"slab": "The slab was cut from the bulk crystal, with 4 atomic layers. The lowest 2 are held at the bulk's places. For this record DFT relaxed all but the 32 held atoms of the slab's 64 (Ru₆₄), in a periodic cell of 10.79 by 10.79 Å at 120° (1.01 nm²) that is 27.5 Å high.", "dft": "Plane-wave PAW DFT, with a cutoff of 510 eV (around which the plane waves fade out), a 3×3 mesh of k-points shifted from Γ by 0.5 and 0.5 of a step, Gaussian smearing of 0.2 eV and a dipole correction. Each gas is one molecule in a box, at the same cutoff. Structures were converged on r²SCAN+rVV10's own forces, to 0.03 eV/Å unless a doubt says otherwise, by our optimiser, in which a learned potential only chooses the next point. Each energy is then a single point with a search for lower electronic states, magnetic ones included. The values in optB88-vdW, rev-vdW-DF2 and RPBE are such single points on r²SCAN+rVV10's structures, and not those methods' own minima or saddles. RPBE has no dispersion term, so can put a state that dispersion binds, as it does a large adsorbed molecule, far too high.", "search_for_poses": "Poses of the whole molecule were proposed by the learned potential PET-MAD-S 1.6.0 and another learned potential, from 240 starts and by brief heating. DFT relaxed 6 of the lowest. The bound state is the lowest that stayed whole, of those and of the reactions' own starts, and a lower one may exist.", "search_for_reactions": "The sorts of reaction were chosen by rule, from the molecule's groups and the face's sites. Each was searched with the potential PET-MAD (PET-MAD-S 1.6, learned from r²SCAN without spin), with D3(BJ) added, from many docked starts at a few sites of each kind and from the lowest poses, by climbing from half-made bonds and by driving them. DFT followed the likeliest paths of the likeliest sorts, going by their tops and by how firmly their products are held. A product is its own path's, and a lower one may lie at another site. A saddle has a negative curvature in DFT, and was followed down on both sides. No barrier was searched for between the gas, the bound state and a path's own start. A lower path, or another reaction altogether, may exist.", "warnings": "The optimiser's points go through the program's interface for dynamics, which can warn of a trajectory's energy whenever the search jumps to an unrelated structure. A real change of electronic state at a given structure shows against its single point, and is then listed as a doubt.", "states": "All of these are r²SCAN+rVV10's, unless a key names another method. An atom's number is its place in the cell, and a bonded neighbour is any atom within about 1.3 times the sum of the covalent radii, which at a saddle can be a mere contact. Energies count from the surface before the step, with any arriving gas far away. An imaginary wavenumber is from DFT's curvature along a direction that the optimiser's model gave, so its size is a lower limit. Where a molecule has no bound empty level, its LUMO is a state of its box. A d band's centre is taken from 10 eV below the Fermi level to 5 eV above. The dipole is the whole cell's, and is positive where its positive end is on top. Lists of vibrations hold the other atoms still, and so can give a smaller imaginary one. Positions are those of the molecule and the atoms that hold it, with the vacuum along +z."}, "known_errors": ["This method's transition states missed our check against measurements: r²SCAN+rVV10 put 18 of 19, mostly of small molecules on silicon and metals, lower against the gas than experiments do, and was off by 0.38 eV on average (76% of their mean size, or 3.7 decades in a rate at 250 °C), and rev-vdW-DF2 by 0.30 eV (59%). A second check judged r²SCAN+rVV10's mean errors by pass marks that we fixed beforehand. Its measurements are mostly of small molecules, and its desorptions mostly of weakly bound ones, near 200 K. The 55 free-energy barriers to desorption from metals were 22% off, mostly too high, which passes, but is no better than guessing one value for all (rev-vdW-DF2 was 30% off, mostly too low, and misses). Without Au and Ag r²SCAN+rVV10's error is 32%, which would miss. The 31 on bare oxides and graphite were 18% off, which passes (rev-vdW-DF2 was 29% off, and misses). The 20 prefactors of desorption were 1.5 decades off, mostly too high, which only just passes, but is no better than guessing one value for all. The 16 free-energy barriers to a first reaction on metals were 26% off, mostly too low, which misses (rev-vdW-DF2 was 26% off, mostly too low, and misses). The 14 free-energy barriers to a layer's decomposition on metals were 51% off, mostly too high, which misses, and is no better than guessing one value for all (rev-vdW-DF2 was 50% off, and misses). The worst was four times too high, in a perfect layer that left its fragments no free site, and 3 more layers gave no value. The 10 chances that a precursor reacts at a collision were 4.2 decades off, too high in 8, which misses, and is no better than guessing one value for all (rev-vdW-DF2 was 4.0 decades off, too high in 8, and misses). About half of those references are our estimates from the dose that saturates a face, whereas the calculation is for its best site. The 12 chances that H₂ or CH₄ reacts at a collision with a metal were 1.6 decades off, too high in 12, which passes (rev-vdW-DF2 was 1.0 decades off, too high in 10, and passes). The 43 full layers' densities were 27% off, which misses. On metals the outcome was right for 42 of 43 molecules that react on heating, and 18 of 27 that leave whole, which misses. Another 5 of its slowest cases hadn't ended. No rate was checked for a precursor of Mo, Ru or Hf, on a native oxide, or for any precursor on a layer.", "In r²SCAN+rVV10, 39 bound states moved by 0.02 eV on average (1% of the binding), and by 0.2 eV at most. The tops of 34 fastest reactions moved by 0.11 eV (11% of the barrier): four were lower by 0.1 to 0.5 eV, and three were higher, the worst by 0.8 and 1.2 eV. Once a slower reaction's top fell by 0.5 eV, which made it the fastest. Both searches share their potentials and their rules for sites, so they can miss the same path.", "Outside the rates, energies are electronic ones, extrapolated to no smearing, with no zero-point, thermal or entropy terms and no spin–orbit coupling. They hold for this slab and coverage, and the slab's size wasn't varied for this case.", "The face is one ideal slab, without steps, defects or impurities other than any that its description names, and it carries one such molecule in each cell.", "These are calculated steps on ideal slabs, and no forecast of whether or where a film grows, even where the methods agree. A rule that we built on such steps called 22 of 50 published cases of selective deposition rightly (44%), where always saying “no selectivity” gets 25."], "binding": {"value": {"quantity": "adsorption energy, which is negative where it binds. With its sign turned it's the barrier to desorption, if none lies in the way of adsorption", "eV": {"r²SCAN+rVV10": -3.14, "optB88-vdW": -2.58, "rev-vdW-DF2": -2.76, "RPBE": -0.77}, "agreement": "The slab's 3 methods with dispersion agree on the sign, and span 0.56 eV, or 18% of r²SCAN+rVV10's value. RPBE, without dispersion, has the same sign as r²SCAN+rVV10."}, "relaxed_poses_above_the_lowest_in_r²SCAN+rVV10_eV": "0.00, 0.29, 0.29, 0.36, 0.37, 0.37. These are the relaxations' own energies, before any search for a lower magnetic state.", "held_by": "2 bonds between its N and the face's Ru and 5 bonds between its C and the face's Ru", "shortest_distances_Å": {"its N to the face's Ru": 2.07, "its C to the face's Ru": 2.12}, "its_most_stretched_bond": "N–C, by 7%", "states": {"the surface alone": {"bonded_neighbours_Å": {"Ru49": "9 Ru at 2.57 to 2.70", "Ru54": "9 Ru at 2.57 to 2.70"}, "bader_charges_e": {"Ru49": -0.06, "Ru54": -0.06}, "work_function_eV": 5.15, "d_band_centres_from_the_fermi_level_eV": {"Ru49": -1.65, "Ru54": -1.65}, "dipole_e_Å": 0.02}, "the free molecule": {"bonded_neighbours_Å": {"N66": "C71 1.36, C67 1.38, C65 1.45", "N69": "C71 1.36, C68 1.38, C70 1.45"}, "bader_charges_e": {"N66": -1.31, "N69": -1.31}, "homo_lumo_gap_eV": {"r²SCAN+rVV10": 4.89}}, "the bound molecule": {"bonded_neighbours_Å": {"Ru49": "N69 2.07, C71 2.35, 9 Ru at 2.54 to 2.84", "Ru54": "N66 2.07, C71 2.35, 9 Ru at 2.54 to 2.84", "N66": "C71 1.46, C67 1.46, C65 1.46, Ru54 2.07", "N69": "C71 1.46, C68 1.46, C70 1.46, Ru49 2.07"}, "bader_charges_e": {"Ru49": 0.19, "Ru54": 0.19, "N66": -1.1, "N69": -1.1, "sum over the atoms from the gas": -0.5}, "work_function_eV": 3.6, "dipole_e_Å": 0.87}}, "vibrations": {"method": "r²SCAN+rVV10, harmonic, with imaginary wavenumbers written as negative", "moving_atoms": "C5H8N2", "zero_point_energy_less_the_reactants_eV": -0.02, "wavenumbers_per_cm": [3179, 3167, 3095, 3094, 3073, 3072, 2984, 2982, 1471, 1468, 1459, 1456, 1425, 1423, 1366, 1286, 1205, 1204, 1155, 1139, 1134, 1128, 1061, 995, 917, 873, 851, 807, 761, 734, 701, 566, 548, 443, 427, 351, 338, 272, 257, 257, 218, 171, 142, 126, 97]}, "positions_Å": "Ru49 1.30 0.73 12.25; Ru50 0.02 3.10 12.47; Ru53 3.99 0.81 12.56; Ru54 2.72 3.18 12.25; C65 2.65 4.05 15.26; N66 2.61 2.93 14.31; C67 3.59 1.87 14.46; C68 2.88 0.63 14.46; N69 1.46 0.94 14.31; C70 0.52 0.35 15.26; C71 1.32 2.35 13.95; H72 2.51 3.67 16.28; H73 3.61 4.56 15.16; H74 1.85 4.74 15.00; H75 4.44 2.09 15.10; H76 3.10 -0.22 15.10; H77 0.56 -0.74 15.16; H78 0.77 0.65 16.28; H79 -0.49 0.69 15.00"}, "reactions": [{"sort": "scission of one of its C–H bonds", "equation": "IMe → C₅H₇N₂* + H*, by C–H scission", "reacting_bonds": {"where_the_path's_search_began": "at a C bonded to three H and one N, with the molecule's H brought to a Ru atom bonded to nine Ru, and its C to a Ru atom bonded to nine Ru", "bonds_to_break": ["C65–H72"], "pairs_that_the_search_drew_together": ["H72–Ru55", "C65–Ru51"]}, "outcome": "One saddle was found on the path. The product has a lower form, which a learned potential found and DFT relaxed, and the way to it wasn't calculated. The reaction energy is that form's.", "values": [{"quantity": "barrier, from the bound molecule to the highest saddle", "eV": {"r²SCAN+rVV10": 0.74, "optB88-vdW": 0.62, "rev-vdW-DF2": 0.68, "RPBE": 0.21}, "agreement": "The slab's 3 methods with dispersion span 0.12 eV, or 16% of r²SCAN+rVV10's value."}, {"quantity": "energy of the highest saddle, from the reactants apart", "eV": {"r²SCAN+rVV10": -2.39, "optB88-vdW": -1.97, "rev-vdW-DF2": -2.08, "RPBE": -0.56}, "agreement": "The slab's 3 methods with dispersion agree on the sign, and span 0.42 eV, or 18% of r²SCAN+rVV10's value. RPBE, without dispersion, has the same sign as r²SCAN+rVV10."}, {"quantity": "reaction energy with all the products on the surface, from the reactants apart", "eV": {"r²SCAN+rVV10": -3.33, "optB88-vdW": -2.88, "rev-vdW-DF2": -2.96, "RPBE": -1.45}, "agreement": "The slab's 3 methods with dispersion agree on the sign, and span 0.45 eV, or 14% of r²SCAN+rVV10's value. RPBE, without dispersion, has the same sign as r²SCAN+rVV10."}], "states": [{"state": "the path's start", "is": "a minimum", "energy_eV": -2.74, "lengths_Å": {"C65–H72": 1.12, "H72–Ru55": 2.89, "C65–Ru51": 2.68}, "bonded_neighbours_Å": {"Ru51": "9 Ru at 2.57 to 2.75", "Ru55": "9 Ru at 2.56 to 2.73", "C65": "H73 1.09, H74 1.10, H72 1.12, N66 1.44", "H72": "C65 1.12"}, "bader_charges_e": {"Ru51": -0.01, "Ru55": -0.09, "C65": 0.33, "H72": 0.03, "sum over the atoms from the gas": 0.06}, "work_function_eV": 3.34, "dipole_e_Å": 1.02, "other_bonds_since_the_reactants": "Ru52–C71 formed"}, {"state": "the saddle", "is": "a saddle", "energy_eV": -2.39, "lengths_Å": {"C65–H72": 1.46, "H72–Ru55": 2.28, "C65–Ru51": 2.26}, "imaginary_wavenumber_per_cm": 998, "bonded_neighbours_Å": {"Ru51": "H72 1.70, C65 2.26, 9 Ru at 2.62 to 2.77", "Ru55": "9 Ru at 2.56 to 2.74", "C65": "H73 1.09, H74 1.10, N66 1.44, Ru51 2.26", "H72": "Ru51 1.70"}, "bader_charges_e": {"Ru51": 0.07, "Ru55": -0.05, "C65": 0.2, "H72": -0.01, "sum over the atoms from the gas": -0.09}, "work_function_eV": 3.47, "dipole_e_Å": 0.95, "other_bonds_since_the_reactants": "Ru52–C71 formed"}, {"state": "the path's end", "is": "a minimum", "energy_eV": -3.16, "lengths_Å": {"C65–H72": 2.58, "H72–Ru55": 1.87, "C65–Ru51": 2.14}, "bonded_neighbours_Å": {"Ru51": "H72 1.87, C65 2.14, 9 Ru at 2.62 to 2.80", "Ru55": "H72 1.87, 9 Ru at 2.58 to 2.79", "C65": "H73 1.09, H74 1.11, N66 1.46, Ru51 2.14", "H72": "Ru51 1.87, Ru55 1.87, Ru56 1.88"}, "bader_charges_e": {"Ru51": 0.18, "Ru55": 0.01, "C65": 0.15, "H72": -0.27, "sum over the atoms from the gas": -0.45}, "work_function_eV": 3.62, "dipole_e_Å": 0.86, "other_bonds_since_the_reactants": "Ru51–H72, Ru52–C71 and Ru56–H72 formed"}, {"state": "the settled product", "bonded_neighbours_Å": {"Ru51": "C65 2.12, 9 Ru at 2.60 to 2.74", "Ru55": "H72 1.90, 9 Ru at 2.57 to 2.73", "C65": "H73 1.10, H74 1.10, N66 1.46, Ru51 2.12", "H72": "Ru54 1.89, Ru55 1.90, Ru59 1.90"}, "bader_charges_e": {"Ru51": 0.13, "Ru55": 0.03, "C65": 0.15, "H72": -0.3}, "work_function_eV": 3.66, "dipole_e_Å": 0.84}], "vibrations_at_its_top": {"method": "r²SCAN+rVV10, harmonic, with imaginary wavenumbers written as negative", "moving_atoms": "C5H8N2Ru", "zero_point_energy_less_the_reactants_eV": -0.15, "wavenumbers_per_cm": [3283, 3261, 3108, 3070, 2998, 2971, 2797, 1729, 1593, 1500, 1458, 1449, 1432, 1395, 1368, 1336, 1303, 1241, 1173, 1135, 1129, 1106, 1073, 1042, 1013, 812, 786, 741, 700, 652, 634, 617, 560, 462, 397, 298, 251, 205, 196, 186, 171, 166, 158, 134, 79, 75, 37, -1001]}, "positions_Å": {"the saddle": "Ru51 -1.36 5.44 12.35; Ru52 -2.72 7.78 12.39; Ru55 1.38 5.45 12.31; C65 -1.38 5.51 14.62; N66 -1.98 6.71 15.16; C67 -2.03 6.97 16.52; C68 -2.73 8.11 16.67; N69 -3.10 8.53 15.40; C70 -3.89 9.70 15.16; C71 -2.63 7.67 14.44; H72 -0.39 5.97 13.64; H73 -0.56 5.21 15.26; H74 -2.11 4.69 14.59; H75 -1.57 6.32 17.24; H76 -3.01 8.66 17.55; H77 -4.01 10.26 16.09; H78 -3.37 10.38 14.45; H79 -4.88 9.44 14.77", "the settled product": "Ru51 -1.35 5.44 12.32; Ru52 -2.70 7.78 12.39; Ru54 2.69 3.10 12.32; Ru55 1.35 5.46 12.31; Ru59 4.06 5.46 12.33; C65 -1.45 5.36 14.45; N66 -1.98 6.57 15.08; C67 -2.01 6.76 16.44; C68 -2.61 7.94 16.66; N69 -2.95 8.46 15.43; C70 -3.60 9.74 15.26; C71 -2.55 7.61 14.43; H72 2.69 4.67 13.39; H73 -0.44 5.19 14.85; H74 -2.08 4.52 14.76; H75 -1.60 6.03 17.12; H76 -2.84 8.47 17.58; H77 -2.90 10.49 14.89; H78 -4.44 9.64 14.55; H79 -4.01 10.06 16.22"}}], "rates": {"about": "Rates are by transition-state theory, from each named method's energies on r²SCAN+rVV10's structures, with a value for each temperature. The spread is the range of the methods' logarithms. rev-vdW-DF2 and optB88-vdW are close kin, so their agreement shows little. Gases are ideal, with their translation, rigid rotation, symmetry number and spin. Calculated vibrations are r²SCAN+rVV10's harmonic ones, of the whole molecule and of the surface's light atoms that it engages. A small imaginary one counts as real, and any under 50 cm⁻¹ is raised to that. Every site is taken to cover 0.2 nm², to match the calculated one, to ignore its neighbours and to trap each molecule that strikes it while it's empty. Desorption follows from that by detailed balance. “At once” marks a constant over kT/h, about 10¹³ s⁻¹, where this theory fails and no spread is given. A reaction's rate is how fast an unreacted site is converted for good, if that were its only reaction. A product can fall back until its by-product leaves, or until a further step uses it up, which is assumed to take a second. Only the time that a site spends unreacted is counted, so a rate can exceed that step's. An H atom that splits off an arriving molecule on a metal is assumed not to return. The rate includes the wait for a molecule, so it can't exceed the collisions, and methods that all reach that limit may still differ on the barrier. Tunnelling, other conformers and a weakly bound molecule's free gliding are left out, so the spread isn't the whole error. These are single steps on an ideal face, and not rates of growth.", "celsius": [150, 250, 350, 450], "gas_pressure_Pa": 10, "log10_collisions_with_a_site_per_second": [4.4, 4.4, 4.3, 4.3], "the_whole_molecule": {"vibrations": "calculated", "entropy_of_adsorption_J_per_mol_K_at_250_C_and_1_bar": -219, "desorption": {"log10_prefactor_per_second_at_250_C": 19.6, "arrhenius_activation_energy_eV_at_250_C": {"r²SCAN+rVV10": 3.12, "rev-vdW-DF2": 2.74, "optB88-vdW": 2.56}, "log10_rate_constant_per_second": {"r²SCAN+rVV10": [-17.5, -10.4, -5.6, -2.2], "rev-vdW-DF2": [-13.1, -6.8, -2.6, 0.4], "optB88-vdW": [-11.0, -5.1, -1.1, 1.7], "spread": [6.5, 5.3, 4.5, 3.9]}}, "log10_share_of_sites_taken_if_it_did_not_react": {"r²SCAN+rVV10": [0.0, 0.0, 0.0, 0.0], "rev-vdW-DF2": [0.0, 0.0, 0.0, 0.0], "optB88-vdW": [0.0, 0.0, 0.0, 0.0], "spread": [0.0, 0.0, 0.0, 0.0]}}, "reactions": [{"equation": "IMe → C₅H₇N₂* + H*, by C–H scission", "note": "By r²SCAN+rVV10 at 250 °C its H could return within a second, so its rate holds only if that H is carried off.", "vibrations": "calculated", "over_its_transition_state_from_the_bound_molecule": {"log10_prefactor_per_second_at_250_C": 14.3, "arrhenius_activation_energy_eV_at_250_C": {"r²SCAN+rVV10": 0.66, "rev-vdW-DF2": 0.6, "optB88-vdW": 0.53}, "log10_rate_constant_per_second": {"r²SCAN+rVV10": [6.5, 8.0, 9.0, 9.7], "rev-vdW-DF2": [7.2, 8.6, 9.5, 10.2], "optB88-vdW": [8.0, 9.2, 10.0, 10.6], "spread": [1.5, 1.2, 1.0, 0.9]}}, "log10_reverse_rate_constant_per_second": {"r²SCAN+rVV10": [1.9, 4.0, 5.5, 6.5], "rev-vdW-DF2": [2.5, 4.5, 5.9, 6.9], "optB88-vdW": [2.1, 4.2, 5.6, 6.7], "spread": [0.6, 0.5, 0.4, 0.4]}, "log10_chance_that_a_colliding_molecule_reacts_before_it_leaves": {"r²SCAN+rVV10": [0.0, 0.0, 0.0, 0.0], "rev-vdW-DF2": [0.0, 0.0, 0.0, 0.0], "optB88-vdW": [0.0, 0.0, 0.0, 0.0], "spread": [0.0, 0.0, 0.0, 0.0]}, "log10_rate_per_site_per_second": {"r²SCAN+rVV10": [4.4, 4.4, 4.3, 4.3], "rev-vdW-DF2": [4.4, 4.4, 4.3, 4.3], "optB88-vdW": [4.4, 4.4, 4.3, 4.3], "spread": [0.0, 0.0, 0.0, 0.0]}}]}, "run_times": ["placing of the adsorbate's starts, by geometry alone: 3 s on 4 vCPUs (Intel Xeon).", "relaxations with a learned potential, and not DFT, 2 runs (79 atoms): 1 to 28 s each on one shared H100.", "anneals by molecular dynamics, and relaxations with a learned potential, and not DFT, 2 runs (79 atoms): 21 to 37 s each on one shared H100.", "search for poses with the learned potential PET-MAD-S 1.6.0 and D3 (79 atoms): 690 s on 16 vCPUs (Intel Xeon).", "r²SCAN+rVV10 relaxation, with the learned potential PET-MAD choosing the steps, 8 runs (64 to 79 atoms): 88 to 417 s each on 16 vCPUs (AMD EPYC).", "r²SCAN+rVV10 single point, with a search for lower electronic states, 6 runs (64 to 79 atoms): 700 to 1,015 s each on 16 vCPUs (AMD EPYC).", "r²SCAN+rVV10 relaxation of a molecule in the DFT code, with the learned potential PET-MAD choosing the steps (15 atoms): 20 s on 8 vCPUs (AMD EPYC).", "r²SCAN+rVV10 single point of a molecule in the DFT code, with a search for lower electronic states (15 atoms): 32 s on 8 vCPUs (AMD EPYC).", "search for the step's paths with the learned potential PET-MAD and D3(BJ) (79 atoms): 1,809 s on 16 vCPUs (Intel Xeon).", "r²SCAN+rVV10 search for saddles and their ends in the DFT code, with the learned potential PET-MAD choosing the steps (79 atoms): 2,683 s on 16 vCPUs (AMD EPYC).", "rev-vdW-DF2 single point, with a search for lower electronic states, 3 runs (64 to 79 atoms): 237 to 463 s each on 16 vCPUs (AMD EPYC).", "optB88-vdW single point, with a search for lower electronic states, 3 runs (64 to 79 atoms): 221 to 463 s each on 16 vCPUs (AMD EPYC, Intel Xeon).", "RPBE single point, with a search for lower electronic states, 3 runs (64 to 79 atoms): 198 to 479 s each on 16 vCPUs (AMD EPYC).", "rev-vdW-DF2 single point of a molecule in the DFT code, with a search for lower electronic states (15 atoms): 30 s on 8 vCPUs (AMD EPYC).", "optB88-vdW single point of a molecule in the DFT code, with a search for lower electronic states (15 atoms): 42 s on 8 vCPUs (Intel Xeon).", "RPBE single point of a molecule in the DFT code, with a search for lower electronic states (15 atoms): 17 s on 8 vCPUs (AMD EPYC).", "rev-vdW-DF2 single points on 3 structures in the DFT code, with a search for lower electronic states (79 atoms): 1,256 s on 16 vCPUs (AMD EPYC).", "optB88-vdW single points on 3 structures in the DFT code, with a search for lower electronic states (79 atoms): 1,207 s on 16 vCPUs (AMD EPYC).", "RPBE single points on 3 structures in the DFT code, with a search for lower electronic states (79 atoms): 1,042 s on 16 vCPUs (AMD EPYC).", "r²SCAN+rVV10 force constants by finite differences in the DFT code, 7 runs (64 to 79 atoms): 387 to 3,427 s each on 16 vCPUs (AMD EPYC, Intel Xeon).", "r²SCAN+rVV10 force constants by finite differences in the DFT code (15 atoms): 496 s on 8 vCPUs (AMD EPYC)."]}